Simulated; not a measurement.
{"formula": "Cd2GeSiP4", "space_group": "I-4", "property": "point defect", "of": {"defect": "Al on Ge's site"}, "method": {"name": "r²SCAN supercell at one k-point, searched from several starting structures in PBEsol, corrected for its size, and set against HSE06's band edges", "program": "VASP 6.6.1, with our DFT code for the band edges and the permittivity, and pydefect 0.10.1 for the correction", "known_error": "Twenty-four acceptors' levels were 0.26 eV from measured ones on average, and mostly too deep; formation energies were 0.5 eV off for Schottky and Frenkel pairs, nearly all in halides, and a like calculation of neutral oxygen vacancies was 0.8 eV off."}, "notes": ["Charges from +1 to −1 were calculated, in a supercell of 48 atoms whose images lie 10.5 Å apart. There, at one mean-value k-point, away from Γ, VASP relaxed nine defect structures with PBEsol, and then, with r²SCAN, the best at each charge that the defect held. A relaxation stops, often at its first step in the second functional, once it is predicted to gain under 4 meV more in the first or 8 meV in the second, and that gain is counted. One that runs out of steps may have up to 50 meV left. The size correction (after Kumagai and Oba) uses a static permittivity of 12.5 to 12.8 by axis.", "Only the nearest neighbours are listed, so longer bonds may be left out.", "The remaining notes are on the crystal's structure and ground state.", "The gap in r²SCAN is typically 20 to 30% too narrow, by our tests."], "values": {"host_band_gap_eV": 2.08, "stable_charges": [0, -1], "transition_levels": [{"charges": "0/-1", "above_valence_band_eV": 0.03, "below_conduction_band_eV": 2.05, "kind": "shallow acceptor"}], "formation_energy_with_fermi_level_at_valence_band_top_eV": {"+1": 1.11, "0": 1.03, "-1": 1.06}, "formation_energy_with_fermi_level_in_mid_gap_eV": 0.02, "growth_for_these_energies": {"favours_the_defect": "most", "chemical_potentials_from_elements_at_0_K_eV": {"Al": -1.22, "Ge": -0.07}, "in_equilibrium_with": ["solid CdSiP₂ from the Materials Project", "solid AlP from the Materials Project", "solid CdP₂ from the Materials Project", "solid Cd₃P₂ from the Materials Project"]}}, "structure": {"cell": {"a": 5.728, "c": 10.65}, "sites": [["Cd", "2a", 0, 0, 0], ["Cd", "2c", 0, 0.5, 0.25], ["Ge", "2b", 0, 0, 0.5], ["Si", "2d", 0, 0.5, 0.75], ["P", "8g", 0.2101, 0.2561, 0.628]], "relaxed_in": "r²SCAN", "starting_structure": "a calculated one from the Open Quantum Materials Database"}, "ground_state": {"method": "r²SCAN", "program": "our DFT code", "energy_above_hull_meV_per_atom": 0, "magnetic_order": "none"}, "notes_on_the_results": {"notes": ["Aligned by the mean electrostatic potential, HSE06's valence-band top lies 0.28 eV below r²SCAN's, and its conduction-band bottom 0.18 eV above r²SCAN's, whose gap is 1.63 eV with the supercell's settings. Unless it is said below, a deep level stays put while those edges move, so its depth changes by that edge's shift.", "The level (0/−1) is shallow: no deeper state of its hole was found by a search that began in PBEsol, and a hydrogen-like model with a calculated band mass of 0.37 free-electron masses binds it by roughly 0.032 eV. No positive state was found to be stable in the gap (though the crossing (+1/−1) lies only 0.02 eV inside the valence band).", "At a charge of −1, it has 4 P at 2.34 Å, where Ge had 4 P at 2.34 Å.", "At a charge of +1 it or the atoms near it can rearrange, but the best such structure that was found misses being stable by 0.08 eV where it comes nearest: it has 4 P at 2.27 to 2.38 Å, where Ge had 4 P at 2.34 Å, and lies 0.4 Å off the site, and 2 P atoms have moved 0.8 Å off their sites, and two P have formed a bond of 2.27 Å.", "With the Fermi level less than 1.02 eV below the conduction-band bottom its energy is below zero, so it would form until it had pushed the Fermi level back."]}, "run_times": {"this_property": ["Our DFT code, r²SCAN single point (8 atoms, 4×4×4 k-mesh): 10 s on 4 vCPUs (AMD EPYC).", "Our DFT code, HSE06 single point with band energies (8 atoms, 4×4×4 k-mesh, bands at 1 k-point): 28 s on 16 vCPUs (AMD EPYC).", "Our DFT code, r²SCAN single point with band energies (8 atoms, 5×5×5 k-mesh, bands at 4 k-points): 7 s on 4 vCPUs (AMD EPYC).", "Our DFT code, r²SCAN DFPT Γ-point phonons, permittivity and Born charges with their ground state (8 atoms, 5×5×5 k-mesh, further k-points of its own for the field's response): 30 s on 16 vCPUs (AMD EPYC).", "pydefect, finite-size charge corrections, 8 runs: 2 to 3 s each on 4 vCPUs, summing to 18 s.", "Its runs, timed or not, include those on the perfect crystal, and any on an element, but not those behind its hull of competing phases."]}}